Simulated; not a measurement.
{"formula": "SrIr6SiSb3", "space_group": "P-6m2", "property": "orbital make-up of the electronic states", "method": {"name": "r²SCAN, with Löwdin's projections of the states", "program": "our DFT code", "known_error": "In our tests on 61 crystals, our DFT code and VASP agreed within 0.05 eV on a centre and 1 point on a share nine times in ten, but another choice of orbitals often changes a share by 10 to 60% of itself, and typically moves a centre by 0.1 eV, or by 0.3 for an early metal's d and 0.7 for a metal's p."}, "notes": ["Our DFT code projects the states on free atoms' orbitals, made orthogonal by Löwdin's method, and our own script averages over energy, so counts and shares are approximate.", "A shell's centre is the mean energy of the middle 80% of its filled states, over all its element's atoms, and its marks are the means around their 10% and 90% points. Its count includes its share of the bonds, so a formally empty shell has one too.", "Energies are from the Fermi level, and states are counted down to −12 eV, or −17 for Si 3p, Sb 5s and Sb 5p. A shell may have gaps between its marks, so its centre is a mean and needn't be a level. Weight in a distant band can pull a mark far out, and the centre too.", "Densities of states are of both spins, and are converged to about 5%, except beside narrow peaks and in dips. Those at the Fermi level are averaged over about 0.1 eV, so beside a steep edge they take in its tail.", "The rest of the states lies in shells that aren't named, such as most elements' outer s, or in no orbital, as between the atoms. Most metals' empty p shells aren't projected on, so their neighbours' counts and shares take in part of that weight.", "The empty d shell of Sr is projected on for the shares, and not for the counts.", "The d shell of Sr is wide enough to take in part of the neighbours' states, so its weight at the Fermi level can be too high.", "These states are calculated without spin–orbit coupling, which would split Ir 5d and Sb 5p."], "values": {"filled_shells": {"Ir 5d": {"electrons_per_atom": 8.2, "centre_eV": -3.25, "lower_mark_eV": -6.0, "upper_mark_eV": -1.3}, "Si 3p": {"electrons_per_atom": 2.8, "centre_eV": -5.65, "lower_mark_eV": -7.7, "upper_mark_eV": -2.4}, "Sb 5s": {"electrons_per_atom": 1.6, "centre_eV": -10.88, "lower_mark_eV": -12.7, "upper_mark_eV": -5.3}, "Sb 5p": {"electrons_per_atom": 3.4, "centre_eV": -4.88, "lower_mark_eV": -7.6, "upper_mark_eV": -1.7}}, "states_at_the_fermi_level_per_eV_per_atom": 0.34, "mean_states_per_eV_per_atom_in_ranges_from_the_fermi_level": {"−1.5 to 0 eV": 0.49, "−0.3 to 0 eV": 0.3, "0 to 0.3 eV": 0.37, "0 to 1.5 eV": 0.44}, "shares_at_the_fermi_level_percent": {"Ir 5d": 68, "Sb 5p": 15, "Si 3p": 4, "Sr 4d": 4, "Sb 5s": 2, "the rest": 8}, "states_at_the_fermi_level_per_eV_per_atom_of_its_element": {"Sr 4d": 0.14, "Ir 5d": 0.42, "Si 3p": 0.15, "Sb 5s": 0.027, "Sb 5p": 0.18}}, "structure": {"cell": {"a": 7.478, "c": 4.003}, "sites": [["Sr", "1a", 0, 0, 0], ["Ir", "3j", 0.5212, 0.4788, 0], ["Ir", "3k", 0.2103, 0.7897, 0.5], ["Si", "1c", "1/3", "2/3", 0], ["Sb", "3k", 0.809, 0.191, 0.5]], "relaxed_in": "r²SCAN", "starting_structure": "a calculated one from the Open Quantum Materials Database"}, "ground_state": {"method": "r²SCAN", "program": "our DFT code", "energy_above_hull_meV_per_atom": 102, "magnetic_order": "none"}, "notes_on_the_results": {"notes": ["Within 1.5 eV of the Fermi level the density of states, per eV and atom and averaged over about 0.1 eV, is highest (1.17) at −1.45 eV. Within 1.5 eV of the Fermi level it is lowest (0.066) at +1.10 eV."]}, "run_times": {"this_property": ["Our DFT code, r²SCAN single point with density of states, 2 runs (11 atoms, 324 k-points, 1,600-point k-mesh for the density of states): 20 to 40 s each on 16 vCPUs.", "Of these, the runs added for the analysis of the shells (methods run: r²SCAN) used 11 vCPU-minutes.", "Of these, the runs added for the analysis of the Fermi level (methods run: r²SCAN) used 5.3 vCPU-minutes.", "A calculation may also rest on runs that weren't added for it."]}}